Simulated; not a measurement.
{"formula": "LiTlUSe3", "space_group": "Cmcm", "property": "effective masses", "method": {"name": "r²SCAN+rVV10 without spin–orbit coupling or phonons, as the bare bands' conductivity masses, averaged over each edge's carriers at 300 K", "program": "The DFT code and BoltzTraP2 26.3.1"}, "notes": ["A carrier's mass is the harmonic mean over directions.", "The distance to the next band is the least at one k-point, among the states within 0.1 eV of the edge.", "The masses are averaged over magnetic domains.", "The moments are held in their order, which a real crystal may have lost at 300 K. Another order, even of nearly the same energy, can halve or double a heavy mass.", "In reality an actinide's 5f bands are much changed by spin–orbit coupling and by correlation, which are left out, so the figures for any edge that is made of them are only a rough guide.", "The remaining notes are on the crystal's structure and ground state.", "A partly filled 5f shell has several states in r²SCAN, and a calculation can end in one that is up to 0.1 eV per atom above the lowest, with another gap and another ranking of the magnetic orders.", "The ground state's moments on uranium are the spins alone, without the orbital moments that spin–orbit coupling brings. The real moments on uranium, and their order, may be quite different, or they may vanish.", "r²SCAN puts the filled 5f levels of uranium too high and the empty ones too low, so the real gap may be much wider than r²SCAN's.", "With spin–orbit coupling a gap in r²SCAN+rVV10 is usually too narrow, so it needn't be nearer the real one than the gap without.", "r²SCAN+rVV10 can choose the wrong magnetic order, or give one to a crystal that really has none."], "caution": "Some of these results are doubtful; see the notes after them.", "values": {"electron_mass_mₑ": 5.0, "electron_masses_by_direction_mₑ": {"along c": 3.3, "along a": 5.0, "along b": 11}, "electron_density_of_states_mass_mₑ": 5.0, "effective_density_of_conduction_states_at_300_K_per_cm3": 2.8e+20, "distance_to_the_next_conduction_band_of_its_spin_eV": 0.0, "hole_mass_mₑ": 4.5, "hole_masses_by_direction_mₑ": {"along c": 3.6, "along a": 4.1, "along b": 6.8}, "hole_density_of_states_mass_mₑ": 3.7, "effective_density_of_valence_states_at_300_K_per_cm3": 1.8e+20, "distance_to_the_next_valence_band_of_its_spin_eV": 0.0}, "structure": {"cell": {"a": 4.239, "b": 13.754, "c": 10.988}, "sites": [["Li", "4c", 0, 0.456, 0.25], ["Tl", "4c", 0, 0.7378, 0.25], ["U", "4a", 0, 0, 0], ["Se", "4c", 0, 0.0585, 0.25], ["Se", "8f", 0, 0.3684, 0.0494]], "relaxed_in": "r²SCAN+rVV10", "starting_structure": "a calculated one from the Open Quantum Materials Database"}, "ground_state": {"method": "r²SCAN+rVV10", "program": "dft", "energy_above_hull_meV_per_atom": 16, "magnetic_order": "antiferromagnetic"}, "notes_on_the_results": {"notes": ["The gap of these bands, 0.70 eV, is well under HSE06's, 2.14, so their edges may be other states than the real ones, or have other shapes.", "The magnetic cell is twice as large as the crystal's primitive cell. That folds the bands, so the next band can be the same one, brought from another wavevector.", "The remaining notes are on the crystal's structure and ground state.", "In its magnetic order, a distortion shifts atoms by up to 0.02 Å, which is averaged out in the structure that is given.", "The ground state's band edges weren't searched for again with spin–orbit coupling, so its gap with that may be too wide."], "on_the_method": {"known_error": "We have no test on magnets or on bands as narrow as its electrons' and holes', whose masses depend strongly on the functional, and whose real carriers often hop as small polarons."}}, "run_times": {"this_property": ["r²SCAN+rVV10 single point with band energies, 6 runs (24 atoms, 144 k-points, spin-polarised): from 1.7 min (bands at 32 k-points) to 4.8 min (bands at 259 k-points) on 16 vCPUs (Intel Xeon), summing to 21 min.", "BoltzTraP2, band interpolation and Boltzmann transport (24 atoms, 16 bands, 657 irreducible k-points): 17 s on 4 vCPUs (Intel Xeon).", "Together these used 5.6 vCPU-hours."]}}